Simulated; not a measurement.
{"material": "amorphous Y₀.₆Al₀.₄O₁.₅ on SiGe", "family": "amorphous insulators on silicon, germanium and other cubic channels", "design": {"channel": "SiGe", "host": "Y", "guest": "Al", "share": 0.4, "nitrogen": 0}, "what": "one periodic stack of amorphous Y₀.₆Al₀.₄O₁.₅ and SiGe(001), with two interfaces", "formula": "Al20Y30Ge44O91Si44", "method": "A stack is periodic, with two abrupt interfaces on SiGe(001), and has no native oxide, interlayer, hydrogen or fixed charge. The insulator has just enough extra anions to take the electrons of the faces' cut bonds. The channel is an unstrained, ordered cell of eight atoms, and not a random alloy. The insulator was melted and quenched between the faces by the learned potential PET-MAD, with every mass set to 25 u, under restraints that keep the channel whole, its back bonds free of anions, the anions apart and the film unpolarised. Then r²SCAN relaxed it for up to about eight steps at one k-point, with the channel's inner planes held, and lined up the two sides by the potentials at their atoms. The insulator's edges are medians over 6 cells of the glass alone, which PET-MAD quenched and r²SCAN relaxed. They are from PBE0 with 1/ε∞ of exact exchange, in one snapshot of PET-MAD's zero-point and 300 K vibrations. The channel's edges are HSE06's at r²SCAN's lattice, with the valence edge raised as spin–orbit coupling raises r²SCAN's. The code is our DFT code, but for the channel's lattice and spin–orbit shift and the glass's ε∞, which are VASP's.", "check_against_measurements": {"summary": "This method failed its check, against internal photoemission from one group on 12 channels and photoemission from seven groups on silicon. Between channels, a change in the insulator's conduction edge over the channel's valence edge was 0.68 eV off (root mean square), where 0.5 was allowed and predicting no change gives 0.70. A change of insulator was 0.69 eV off for electrons, against 0.64, and 0.87 for holes, against 0.92. Without silica, both were about twice as far off as predicting no change. Against internal photoemission, the conduction edges of insulators other than silica lay 0.5 eV too low on silicon, on average, and 0.5 eV too high on germanium. Barriers for holes were 0.7 eV too high on average, and Al₂O₃'s and HfO₂'s on silicon 0.9 to 2.3 eV too high. Nine of the alloy channels weren't compared, SiGe among them. The channel's gap, which the barrier for electrons subtracts, is unchecked, as are the density, the permittivity and the bonds.", "properties": {}}, "caveats": ["The potential feels no long-range field, and it sets where the ions near the interface end up, and so the interface's dipole. Melting eight pairs again in r²SCAN moved their mean barriers by up to 0.7 eV, and the standard errors leave that out.", "A stack has a gap if r²SCAN gives it over 0.3 eV at its one k-point. The others are averaged in, and the mean is unsound if they are the majority.", "By our own rule, a cell is partly crystallised if its cations' strongest Bragg peak is over half a perfect crystal's. Glassy ones have 0.15 to 0.4 of it, and some lie between.", "The hybrid's gaps of these glasses can miss those of real films by about 2 eV either way. Silica's is 9.9 eV against a measured 8.9 (Afanas'ev and Stesmans, 2000)."], "this_stack": {"electron_barrier_ev": 1.237, "hole_barrier_ev": 4.088, "r2scan_gap_at_one_k_point_ev": 0.944}, "mean_of_all_stacks": {"electron_barrier_ev": 2.081, "hole_barrier_ev": 3.243, "percent_with_a_gap": 100.0}, "partly_crystallised": false, "strongest_bragg_peak_of_the_cations": 0.237, "mean_atom_of_the_channel_faces": {"bonds_to_insulator_anions": 2.125, "bonds_to_insulator_cations": 0.062, "bonds_along_the_face": 0.0, "share_with_under_four_bonds": 0.0}, "largest_force_left_ev_angstrom": 0.088, "quench_ps": 13.8, "structure_from_learned_potential": {"lattice_angstrom": [[11.106, 0.0, 0.0], [0.0, 11.106, 0.0], [0.0, 0.0, 32.24]], "sites_fractional": [["Si", 0.984, 0.9737, 0.4377], ["Ge", 0.2766, 0.2712, 0.4215], ["Si", 0.9804, 0.4582, 0.4287], ["Ge", 0.2445, 0.7809, 0.4365], ["Si", 0.4825, 0.9316, 0.4582], ["Ge", 0.7577, 0.2619, 0.4284], ["Si", 0.4815, 0.4719, 0.427], ["Ge", 0.7699, 0.7618, 0.4304], ["Si", 0.1229, 0.3745, 0.3828], ["Ge", 0.4, 0.11, 0.3916], ["Si", 0.116, 0.8823, 0.3878], ["Ge", 0.3729, 0.6299, 0.3929], ["Si", 0.6185, 0.3713, 0.3836], ["Ge", 0.8816, 0.1168, 0.3916], ["Si", 0.6103, 0.887, 0.3961], ["Ge", 0.885, 0.6182, 0.3875], ["Si", 0.0006, 0.2427, 0.3447], ["Ge", 0.251, 0.0071, 0.3466], ["Si", 0.0043, 0.7491, 0.3447], ["Ge", 0.2476, 0.5094, 0.3448], ["Si", 0.4997, 0.2429, 0.3434], ["Ge", 0.7428, 0.0, 0.348], ["Si", 0.5023, 0.7529, 0.3486], ["Ge", 0.7466, 0.502, 0.3443], ["Si", 0.1223, 0.125, 0.3014], ["Ge", 0.3778, 0.375, 0.3014], ["Si", 0.1223, 0.625, 0.3014], ["Ge", 0.3778, 0.875, 0.3014], ["Si", 0.6223, 0.125, 0.3014], ["Ge", 0.8778, 0.375, 0.3014], ["Si", 0.6223, 0.625, 0.3014], ["Ge", 0.8778, 0.875, 0.3014], ["Si", 0.0027, 0.0, 0.2584], ["Ge", 0.2472, 0.25, 0.2584], ["Si", 0.0027, 0.5, 0.2584], ["Ge", 0.2472, 0.75, 0.2584], ["Si", 0.5027, 0.0, 0.2584], ["Ge", 0.7472, 0.25, 0.2584], ["Si", 0.5027, 0.5, 0.2584], ["Ge", 0.7472, 0.75, 0.2584], ["Si", 0.1223, 0.375, 0.2153], ["Ge", 0.3778, 0.125, 0.2153], ["Si", 0.1223, 0.875, 0.2153], ["Ge", 0.3778, 0.625, 0.2153], ["Si", 0.6223, 0.375, 0.2153], ["Ge", 0.8778, 0.125, 0.2153], ["Si", 0.6223, 0.875, 0.2153], ["Ge", 0.8778, 0.625, 0.2153], ["Si", 0.0027, 0.25, 0.1722], ["Ge", 0.2472, 0.0, 0.1722], ["Si", 0.0027, 0.75, 0.1722], ["Ge", 0.2472, 0.5, 0.1722], ["Si", 0.5027, 0.25, 0.1722], ["Ge", 0.7472, 0.0, 0.1722], ["Si", 0.5027, 0.75, 0.1722], ["Ge", 0.7472, 0.5, 0.1722], ["Si", 0.1223, 0.125, 0.1292], ["Ge", 0.3778, 0.375, 0.1292], ["Si", 0.1223, 0.625, 0.1292], ["Ge", 0.3778, 0.875, 0.1292], ["Si", 0.6223, 0.125, 0.1292], ["Ge", 0.8778, 0.375, 0.1292], ["Si", 0.6223, 0.625, 0.1292], ["Ge", 0.8778, 0.875, 0.1292], ["Si", 0.0062, 0.9973, 0.086], ["Ge", 0.2498, 0.2483, 0.085], ["Si", 0.002, 0.5061, 0.0829], ["Ge", 0.2422, 0.7568, 0.0864], ["Si", 0.5029, 0.0034, 0.0823], ["Ge", 0.7462, 0.2481, 0.0855], ["Si", 0.5039, 0.5, 0.0887], ["Ge", 0.7491, 0.7501, 0.0857], ["Si", 0.131, 0.3836, 0.0421], ["Ge", 0.374, 0.1266, 0.0371], ["Si", 0.1011, 0.8568, 0.0421], ["Ge", 0.3871, 0.6348, 0.0491], ["Si", 0.6125, 0.3709, 0.0456], ["Ge", 0.8876, 0.1328, 0.0432], ["Si", 0.6354, 0.8774, 0.0405], ["Ge", 0.8702, 0.6286, 0.0386], ["Si", 0.0245, 0.2474, 0.0013], ["Ge", 0.2099, 0.0064, 0.0016], ["Si", 0.9156, 0.7228, 0.9735], ["Ge", 0.2846, 0.4975, 0.0027], ["Si", 0.4832, 0.279, 0.9974], ["Ge", 0.7939, 0.9797, 0.9976], ["Si", 0.5269, 0.7302, 0.0042], ["Ge", 0.7225, 0.5037, 0.0005], ["O", 0.1407, 0.8443, 0.6123], ["Al", 0.6379, 0.4595, 0.5671], ["O", 0.3732, 0.4609, 0.8815], ["O", 0.262, 0.9602, 0.8592], ["Al", 0.232, 0.473, 0.6421], ["O", 0.9203, 0.8763, 0.9768], ["Al", 0.8502, 0.8841, 0.9181], ["O", 0.3897, 0.4466, 0.6532], ["O", 0.1089, 0.8236, 0.8138], ["Y", 0.5817, 0.1544, 0.693], ["O", 0.9881, 0.2966, 0.9559], ["Y", 0.9795, 0.5222, 0.7134], ["O", 0.5387, 0.3394, 0.5661], ["O", 0.8948, 0.3498, 0.6025], ["O", 0.6994, 0.2082, 0.4748], ["O", 0.5639, 0.5293, 0.4624], ["Al", 0.1212, 0.1577, 0.5007], ["O", 0.2496, 0.587, 0.8018], ["O", 0.7746, 0.8626, 0.8702], ["Y", 0.8508, 0.0021, 0.6988], ["O", 0.9677, 0.2821, 0.8741], ["Al", 0.7684, 0.1472, 0.6233], ["Y", 0.3761, 0.8949, 0.916], ["O", 0.4277, 0.7219, 0.6087], ["O", 0.9661, 0.8084, 0.5476], ["Al", 0.2174, 0.4388, 0.7862], ["Al", 0.2817, 0.7742, 0.6235], ["Y", 0.1394, 0.9103, 0.5412], ["O", 0.8933, 0.5827, 0.857], ["Y", 0.0109, 0.6831, 0.6048], ["O", 0.6096, 0.3222, 0.7301], ["O", 0.4586, 0.7793, 0.9633], ["Y", 0.4646, 0.5968, 0.9239], ["Y", 0.8625, 0.998, 0.8326], ["O", 0.3464, 0.8944, 0.654], ["Al", 0.7724, 0.3041, 0.7312], ["O", 0.7544, 0.1461, 0.7292], ["Y", 0.5411, 0.9095, 0.6279], ["O", 0.6857, 0.266, 0.6448], ["O", 0.6358, 0.8737, 0.5709], ["O", 0.6048, 0.5329, 0.8806], ["Al", 0.51, 0.4259, 0.8566], ["O", 0.214, 0.3428, 0.6094], ["O", 0.2123, 0.3342, 0.8266], ["O", 0.4608, 0.1181, 0.7895], ["O", 0.5275, 0.9732, 0.7163], ["Y", 0.0455, 0.6254, 0.8172], ["O", 0.6001, 0.6127, 0.9834], ["O", 0.8981, 0.6268, 0.66], ["Y", 0.9796, 0.6887, 0.495], ["Y", 0.6093, 0.1789, 0.5306], ["Al", 0.2967, 0.0306, 0.674], ["O", 0.2787, 0.0315, 0.7299], ["O", 0.8942, 0.8602, 0.4532], ["O", 0.3904, 0.1639, 0.6691], ["O", 0.7797, 0.4549, 0.9536], ["O", 0.5105, 0.6212, 0.7135], ["Y", 0.1933, 0.2538, 0.705], ["Al", 0.6706, 0.5648, 0.4978], ["O", 0.3817, 0.3783, 0.4451], ["Y", 0.7255, 0.6766, 0.8568], ["O", 0.0406, 0.0794, 0.8222], ["Y", 0.5804, 0.7863, 0.737], ["O", 0.6402, 0.7554, 0.6548], ["O", 0.1593, 0.7698, 0.485], ["O", 0.204, 0.627, 0.6298], ["O", 0.1818, 0.2411, 0.463], ["Al", 0.7876, 0.3915, 0.6398], ["O", 0.3973, 0.3923, 0.9812], ["O", 0.1288, 0.4326, 0.682], ["O", 0.7326, 0.1307, 0.8449], ["O", 0.5307, 0.2683, 0.8629], ["O", 0.1224, 0.4969, 0.8921], ["O", 0.3385, 0.8838, 0.5541], ["Y", 0.3192, 0.7583, 0.8252], ["O", 0.4373, 0.7376, 0.8774], ["O", 0.0371, 0.9411, 0.6934], ["O", 0.0273, 0.6452, 0.955], ["O", 0.7119, 0.7441, 0.7893], ["O", 0.2373, 0.2378, 0.8988], ["O", 0.2973, 0.371, 0.746], ["O", 0.0427, 0.025, 0.4816], ["Al", 0.7978, 0.7498, 0.6617], ["O", 0.482, 0.038, 0.4962], ["Al", 0.1521, 0.6279, 0.9225], ["O", 0.8365, 0.3982, 0.6934], ["O", 0.063, 0.1839, 0.7449], ["Y", 0.9255, 0.4444, 0.9096], ["O", 0.0609, 0.4541, 0.7754], ["O", 0.8155, 0.3241, 0.7825], ["O", 0.4781, 0.042, 0.8935], ["O", 0.7806, 0.8107, 0.7122], ["O", 0.1733, 0.7484, 0.8879], ["O", 0.8814, 0.8511, 0.6304], ["O", 0.0191, 0.0225, 0.5846], ["Al", 0.4186, 0.9985, 0.7566], ["Y", 0.9995, 0.2732, 0.8063], ["Y", 0.6346, 0.1405, 0.9063], ["O", 0.9895, 0.9482, 0.8927], ["O", 0.2316, 0.0892, 0.5322], ["Y", 0.9311, 0.4027, 0.5261], ["O", 0.2733, 0.5842, 0.9545], ["O", 0.0337, 0.2421, 0.5346], ["O", 0.0307, 0.5089, 0.4725], ["O", 0.739, 0.4414, 0.5251], ["Y", 0.0474, 0.218, 0.6014], ["O", 0.7728, 0.6739, 0.48], ["O", 0.6861, 0.0301, 0.6502], ["Al", 0.8436, 0.7819, 0.7613], ["O", 0.1079, 0.1321, 0.9862], ["O", 0.8745, 0.3682, 0.4482], ["O", 0.5305, 0.4297, 0.8032], ["O", 0.8951, 0.9312, 0.769], ["Y", 0.8304, 0.9318, 0.5704], ["O", 0.9499, 0.669, 0.7596], ["O", 0.9113, 0.1199, 0.6462], ["Y", 0.4715, 0.4516, 0.7415], ["Y", 0.6294, 0.2393, 0.8022], ["Al", 0.1189, 0.8878, 0.865], ["Y", 0.4988, 0.7662, 0.5416], ["Y", 0.3603, 0.1424, 0.8525], ["O", 0.6823, 0.4959, 0.6185], ["O", 0.4224, 0.851, 0.7774], ["O", 0.5398, 0.8136, 0.4796], ["Y", 0.399, 0.2745, 0.6094], ["O", 0.1677, 0.0945, 0.6494], ["O", 0.3386, 0.9074, 0.4513], ["O", 0.7669, 0.0096, 0.9422], ["O", 0.9854, 0.5711, 0.552], ["O", 0.8187, 0.7298, 0.9346], ["Y", 0.0924, 0.9898, 0.7614], ["O", 0.5874, 0.5953, 0.5448], ["O", 0.5642, 0.2219, 0.9619], ["O", 0.2279, 0.9727, 0.9486], ["Al", 0.0544, 0.972, 0.638], ["Y", 0.5261, 0.5942, 0.6461], ["Al", 0.233, 0.3865, 0.8784], ["O", 0.459, 0.1042, 0.5778], ["Y", 0.0695, 0.1518, 0.9125], ["Al", 0.3761, 0.0317, 0.5389], ["O", 0.7564, 0.1194, 0.5702]]}, "structure_after_r2scan": {"lattice_angstrom": [[11.106, 0.0, 0.0], [0.0, 11.106, 0.0], [0.0, 0.0, 32.24]], "sites_fractional": [["Si", 0.988, 0.9671, 0.4363], ["Ge", 0.2753, 0.268, 0.4214], ["Si", 0.9844, 0.4609, 0.4233], ["Ge", 0.2481, 0.7757, 0.435], ["Si", 0.4901, 0.9117, 0.4572], ["Ge", 0.7595, 0.2597, 0.4272], ["Si", 0.4842, 0.4656, 0.4281], ["Ge", 0.7728, 0.7551, 0.4301], ["Si", 0.1273, 0.3699, 0.3809], ["Ge", 0.4034, 0.108, 0.3919], ["Si", 0.1207, 0.8787, 0.3869], ["Ge", 0.3763, 0.6256, 0.394], ["Si", 0.6178, 0.367, 0.3834], ["Ge", 0.8838, 0.1144, 0.3918], ["Si", 0.6133, 0.8806, 0.3964], ["Ge", 0.8845, 0.6186, 0.385], ["Si", 0.0003, 0.2416, 0.3438], ["Ge", 0.2528, 0.008, 0.3461], ["Si", 0.0052, 0.7504, 0.3437], ["Ge", 0.25, 0.5088, 0.3443], ["Si", 0.4965, 0.2418, 0.3428], ["Ge", 0.7432, 0.9982, 0.348], ["Si", 0.5014, 0.7506, 0.3484], ["Ge", 0.7442, 0.4985, 0.3437], ["Si", 0.1223, 0.125, 0.3014], ["Ge", 0.3778, 0.375, 0.3014], ["Si", 0.1223, 0.625, 0.3014], ["Ge", 0.3778, 0.875, 0.3014], ["Si", 0.6223, 0.125, 0.3014], ["Ge", 0.8778, 0.375, 0.3014], ["Si", 0.6223, 0.625, 0.3014], ["Ge", 0.8778, 0.875, 0.3014], ["Si", 0.0027, 0.0, 0.2584], ["Ge", 0.2472, 0.25, 0.2584], ["Si", 0.0027, 0.5, 0.2584], ["Ge", 0.2472, 0.75, 0.2584], ["Si", 0.5027, 0.0, 0.2584], ["Ge", 0.7472, 0.25, 0.2584], ["Si", 0.5027, 0.5, 0.2584], ["Ge", 0.7472, 0.75, 0.2584], ["Si", 0.1223, 0.375, 0.2153], ["Ge", 0.3778, 0.125, 0.2153], ["Si", 0.1223, 0.875, 0.2153], ["Ge", 0.3778, 0.625, 0.2153], ["Si", 0.6223, 0.375, 0.2153], ["Ge", 0.8778, 0.125, 0.2153], ["Si", 0.6223, 0.875, 0.2153], ["Ge", 0.8778, 0.625, 0.2153], ["Si", 0.0027, 0.25, 0.1722], ["Ge", 0.2472, 0.0, 0.1722], ["Si", 0.0027, 0.75, 0.1722], ["Ge", 0.2472, 0.5, 0.1722], ["Si", 0.5027, 0.25, 0.1722], ["Ge", 0.7472, 0.0, 0.1722], ["Si", 0.5027, 0.75, 0.1722], ["Ge", 0.7472, 0.5, 0.1722], ["Si", 0.1223, 0.125, 0.1292], ["Ge", 0.3778, 0.375, 0.1292], ["Si", 0.1223, 0.625, 0.1292], ["Ge", 0.3778, 0.875, 0.1292], ["Si", 0.6223, 0.125, 0.1292], ["Ge", 0.8778, 0.375, 0.1292], ["Si", 0.6223, 0.625, 0.1292], ["Ge", 0.8778, 0.875, 0.1292], ["Si", 0.0069, 0.9954, 0.086], ["Ge", 0.2505, 0.2474, 0.0851], ["Si", 0.0008, 0.5065, 0.0833], ["Ge", 0.2416, 0.7575, 0.087], ["Si", 0.5027, 0.004, 0.0825], ["Ge", 0.7441, 0.2476, 0.0857], ["Si", 0.5029, 0.4998, 0.0885], ["Ge", 0.751, 0.7476, 0.0856], ["Si", 0.1281, 0.3824, 0.0427], ["Ge", 0.3729, 0.1242, 0.0364], ["Si", 0.097, 0.8495, 0.0418], ["Ge", 0.3828, 0.6331, 0.0487], ["Si", 0.6095, 0.3681, 0.0452], ["Ge", 0.8822, 0.1275, 0.0434], ["Si", 0.6337, 0.8737, 0.041], ["Ge", 0.8687, 0.6243, 0.0375], ["Si", 0.0216, 0.2419, 0.0038], ["Ge", 0.2084, 0.9999, 0.0041], ["Si", 0.9083, 0.711, 0.971], ["Ge", 0.2782, 0.4971, 0.0021], ["Si", 0.4781, 0.2801, 0.9978], ["Ge", 0.793, 0.9707, 0.9975], ["Si", 0.5268, 0.7253, 0.0048], ["Ge", 0.7218, 0.4964, 0.0005], ["O", 0.149, 0.8246, 0.6124], ["Al", 0.6568, 0.4435, 0.568], ["O", 0.3696, 0.4482, 0.883], ["O", 0.2623, 0.9452, 0.8591], ["Al", 0.2407, 0.45, 0.6434], ["O", 0.9145, 0.8653, 0.9742], ["Al", 0.8475, 0.878, 0.9173], ["O", 0.3986, 0.4257, 0.6558], ["O", 0.1176, 0.8096, 0.8074], ["Y", 0.5968, 0.1279, 0.6943], ["O", 0.9867, 0.284, 0.9572], ["Y", 0.9885, 0.5011, 0.7154], ["O", 0.558, 0.322, 0.567], ["O", 0.8866, 0.2964, 0.6138], ["O", 0.7132, 0.2091, 0.4758], ["O", 0.5691, 0.5126, 0.4648], ["Al", 0.1284, 0.147, 0.4997], ["O", 0.2508, 0.5695, 0.8036], ["O", 0.7747, 0.8538, 0.8686], ["Y", 0.8539, 0.9641, 0.6951], ["O", 0.9739, 0.2548, 0.875], ["Al", 0.7894, 0.148, 0.6229], ["Y", 0.3666, 0.8865, 0.9182], ["O", 0.4285, 0.7027, 0.6068], ["O", 0.9729, 0.7944, 0.5488], ["Al", 0.2248, 0.4209, 0.7879], ["Al", 0.2866, 0.7525, 0.6256], ["Y", 0.1498, 0.8959, 0.5401], ["O", 0.893, 0.56, 0.8574], ["Y", 0.0168, 0.6637, 0.6042], ["O", 0.62, 0.289, 0.7356], ["O", 0.4578, 0.7737, 0.9639], ["Y", 0.4586, 0.5851, 0.9265], ["Y", 0.8555, 0.9881, 0.8312], ["O", 0.3565, 0.8727, 0.6549], ["Al", 0.7842, 0.2732, 0.7353], ["O", 0.7783, 0.1205, 0.7236], ["Y", 0.5503, 0.8946, 0.6255], ["O", 0.6835, 0.2488, 0.6478], ["O", 0.6431, 0.86, 0.5687], ["O", 0.5973, 0.5264, 0.8805], ["Al", 0.5048, 0.4171, 0.8571], ["O", 0.229, 0.3222, 0.6094], ["O", 0.222, 0.3128, 0.8279], ["O", 0.4621, 0.099, 0.7921], ["O", 0.5425, 0.9518, 0.7207], ["Y", 0.0516, 0.6095, 0.8207], ["O", 0.6004, 0.6085, 0.9839], ["O", 0.9032, 0.5927, 0.659], ["Y", 0.982, 0.6827, 0.4944], ["Y", 0.6231, 0.1615, 0.5304], ["Al", 0.3092, 0.0101, 0.6746], ["O", 0.29, 0.0108, 0.7301], ["O", 0.898, 0.8542, 0.4522], ["O", 0.4076, 0.1379, 0.6683], ["O", 0.7785, 0.4505, 0.9525], ["O", 0.524, 0.5979, 0.7128], ["Y", 0.2041, 0.2313, 0.7074], ["Al", 0.6796, 0.5521, 0.4985], ["O", 0.3795, 0.376, 0.445], ["Y", 0.732, 0.6617, 0.8613], ["O", 0.0528, 0.0387, 0.8236], ["Y", 0.5847, 0.7621, 0.7408], ["O", 0.6453, 0.7355, 0.6513], ["O", 0.1624, 0.7616, 0.4834], ["O", 0.2106, 0.6051, 0.6319], ["O", 0.175, 0.2442, 0.4629], ["Al", 0.7867, 0.3743, 0.6466], ["O", 0.3928, 0.3942, 0.9804], ["O", 0.134, 0.4054, 0.6819], ["O", 0.7234, 0.1141, 0.8481], ["O", 0.5256, 0.2591, 0.8644], ["O", 0.1195, 0.4801, 0.8907], ["O", 0.3488, 0.8706, 0.5514], ["Y", 0.314, 0.7453, 0.8268], ["O", 0.4173, 0.7246, 0.8817], ["O", 0.0456, 0.9161, 0.6921], ["O", 0.0162, 0.6308, 0.9511], ["O", 0.7179, 0.7229, 0.7916], ["O", 0.2362, 0.2225, 0.9009], ["O", 0.3044, 0.3556, 0.747], ["O", 0.0486, 0.0172, 0.4799], ["Al", 0.7997, 0.7141, 0.6613], ["O", 0.4972, 0.0192, 0.4946], ["Al", 0.1423, 0.6185, 0.9189], ["O", 0.8375, 0.3805, 0.6995], ["O", 0.0778, 0.1613, 0.7479], ["Y", 0.9256, 0.4216, 0.9098], ["O", 0.0671, 0.4297, 0.7775], ["O", 0.8257, 0.2811, 0.7867], ["O", 0.4725, 0.0308, 0.8959], ["O", 0.7837, 0.7725, 0.7124], ["O", 0.1473, 0.731, 0.88], ["O", 0.8837, 0.8173, 0.6311], ["O", 0.04, 0.0075, 0.5832], ["Al", 0.427, 0.9778, 0.7588], ["Y", 0.0143, 0.2486, 0.8087], ["Y", 0.6277, 0.1305, 0.9089], ["O", 0.9842, 0.9399, 0.8915], ["O", 0.2427, 0.0758, 0.5283], ["Y", 0.9489, 0.391, 0.5154], ["O", 0.2626, 0.5815, 0.953], ["O", 0.0415, 0.2316, 0.535], ["O", 0.0382, 0.51, 0.4673], ["O", 0.7586, 0.434, 0.5259], ["Y", 0.0603, 0.2017, 0.6009], ["O", 0.7775, 0.664, 0.4793], ["O", 0.6959, 0.0136, 0.647], ["Al", 0.8481, 0.7566, 0.7622], ["O", 0.1086, 0.1281, 0.9904], ["O", 0.8786, 0.3712, 0.444], ["O", 0.5269, 0.4158, 0.8033], ["O", 0.8952, 0.9086, 0.7679], ["Y", 0.8389, 0.9197, 0.5752], ["O", 0.9573, 0.6463, 0.7612], ["O", 0.9252, 0.0758, 0.6431], ["Y", 0.4818, 0.4271, 0.7396], ["Y", 0.6244, 0.2249, 0.8057], ["Al", 0.1085, 0.8959, 0.8558], ["Y", 0.5051, 0.7476, 0.5408], ["Y", 0.3574, 0.1291, 0.8538], ["O", 0.6929, 0.4791, 0.6204], ["O", 0.4272, 0.8299, 0.7792], ["O", 0.5364, 0.7873, 0.4778], ["Y", 0.4176, 0.2556, 0.6103], ["O", 0.1797, 0.0772, 0.6512], ["O", 0.3446, 0.9002, 0.4498], ["O", 0.761, 0.0006, 0.9423], ["O", 0.9946, 0.5516, 0.5502], ["O", 0.8105, 0.7214, 0.932], ["Y", 0.0967, 0.9613, 0.7584], ["O", 0.5993, 0.5786, 0.5468], ["O", 0.5582, 0.2252, 0.9614], ["O", 0.2168, 0.9717, 0.9493], ["Al", 0.066, 0.9598, 0.6379], ["Y", 0.5301, 0.5779, 0.6446], ["Al", 0.2327, 0.3699, 0.8801], ["O", 0.4674, 0.0896, 0.5756], ["Y", 0.0753, 0.1299, 0.9187], ["Al", 0.3867, 0.0173, 0.536], ["O", 0.7684, 0.1062, 0.5703]]}, "definitions": "The barrier for holes is the channel's valence edge less the insulator's, and that for electrons is the insulator's conduction edge less the channel's. By our own rule, the glass's valence edge passes over one filled level for every 20 anions, which in oxides usually puts it 0.2 to 0.7 eV under the highest, and with nitrogen can put it further. Its conduction edge passes over up to as many empty levels that are spread over fewer than ten atoms.", "run_times": ["r²SCAN and HSE06 on the channel's crystal in our DFT code (8 atoms): 40 s on 16 vCPUs (AMD EPYC).", "melt, quench and vibrations of the glass with PET-MAD, 6 runs (105 atoms): 1,989 to 2,184 s each on 4 vCPUs (AMD EPYC).", "r²SCAN relaxation of the glass in our DFT code, 6 runs (105 atoms): 94 to 702 s each on 16 vCPUs (AMD EPYC, Intel Xeon).", "levels of the glass in our DFT code, once with HSE06 and twice with dielectric-dependent PBE0, 6 runs (105 atoms): 182 to 399 s each on 16 vCPUs (AMD EPYC, Intel Xeon).", "melt and quench of the insulator on the channel with PET-MAD, 10 runs (229 atoms): 606 to 3,458 s each on 16 vCPUs (AMD EPYC, Intel Xeon).", "r²SCAN relaxation of the stack in our DFT code, 10 runs (229 atoms): 136 to 400 s each on 16 vCPUs (AMD EPYC, Intel Xeon)."]}